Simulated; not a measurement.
{"formula": "C17H13ClN4O", "space_group": "P-1", "property": "orbital make-up of the electronic states", "method": {"name": "r²SCAN+rVV10, with Löwdin's projections of the states", "program": "our DFT code", "known_error": "In our tests on 61 crystals, our DFT code and VASP agreed within 0.05 eV on a centre and 1 point on a share nine times in ten, but another choice of orbitals often changes a share by 10 to 60% of itself, and typically moves a centre by 0.1 eV, or by 0.3 for an early metal's d and 0.7 for a metal's p."}, "notes": ["Our DFT code projects the states on free atoms' orbitals, made orthogonal by Löwdin's method, and our own script averages over energy, so counts and shares are approximate.", "A shell's centre is the mean energy of the middle 80% of its filled states, over all its element's atoms, and its marks are the means around their 10% and 90% points. Its count includes its share of the bonds, so a formally empty shell has one too.", "Energies are from the valence-band top, and states are counted down to −12 eV. A shell may have gaps between its marks, so its centre is a mean and needn't be a level. Weight in a distant band can pull a mark far out, and the centre too.", "The shares of the highest filled and the lowest empty state are means over any states that are degenerate with them. Those within 0.3 eV can differ, since a flatter band nearby can outweigh that state.", "The rest of the states lies in shells that aren't named, such as most elements' outer s, or in no orbital, as between the atoms.", "The remaining notes are on the crystal's structure and ground state.", "In a crystal of molecules, the gap in r²SCAN+rVV10 was typically 35 to 45% narrower than by G₀W₀ in our tests."], "caution": "Some of these results are doubtful; see the notes after them.", "structure": {"cell": {"a": 8.594, "b": 9.775, "c": 10.09, "alpha": 112.06, "beta": 92.5, "gamma": 111.13}, "sites": [["C", "2i", 0.0209, 0.0344, 0.2889], ["C", "2i", 0.1246, 0.929, 0.7149], ["C", "2i", 0.1273, 0.3689, 1.0042], ["C", "2i", 0.1417, 0.4126, 0.6688], ["C", "2i", 0.1691, 0.8912, 0.8275], ["C", "2i", 0.1849, 0.3835, 0.7893], ["C", "2i", 0.2185, 0.9272, 0.605], ["C", "2i", 0.2391, 0.4046, 0.5646], ["C", "2i", 0.2618, 0.3269, 0.0254], ["C", "2i", 0.3076, 0.8493, 0.8303], ["C", "2i", 0.3284, 0.3448, 0.8], ["C", "2i", 0.3482, 0.807, 0.9465], ["C", "2i", 0.3588, 0.8885, 0.6104], ["C", "2i", 0.3653, 0.3136, 0.9229], ["C", "2i", 0.3807, 0.3665, 0.573], ["C", "2i", 0.4034, 0.8504, 0.7212], ["C", "2i", 0.4245, 0.338, 0.6896], ["H", "2i", 0.0325, 0.4418, 0.6612], ["H", "2i", 0.0472, 0.3815, 0.0847], ["H", "2i", 0.095, 0.8935, 0.912], ["H", "2i", 0.1347, 0.6749, 0.1843], ["H", "2i", 0.1819, 0.9556, 0.5178], ["H", "2i", 0.2496, 0.8525, 0.274], ["H", "2i", 0.287, 0.3063, 0.1206], ["H", "2i", 0.2695, 0.8125, 0.0288], ["H", "2i", 0.4315, 0.8854, 0.525], ["H", "2i", 0.4543, 0.3603, 0.4885], ["H", "2i", 0.4214, 0.7332, 0.1362], ["H", "2i", 0.464, 0.6886, 0.3046], ["H", "2i", 0.5131, 0.8211, 0.7256], ["O", "2i", 0.2533, 0.7469, 0.2404], ["N", "2i", 0.086, 0.396, 0.8912], ["N", "2i", 0.1415, 0.0081, 0.2929], ["N", "2i", 0.4732, 0.7648, 0.9514], ["N", "2i", 0.4977, 0.2714, 0.9364], ["Cl", "2i", 0.1897, 0.4453, 0.4183]], "relaxed_in": "r²SCAN+rVV10", "starting_structure": "a measured one from the Crystallography Open Database"}, "values": {"filled_shells": {"C 2p": {"electrons_per_atom": 2.7, "centre_eV": -5.41, "lower_mark_eV": -9.7, "upper_mark_eV": -1.6}, "H 1s": {"electrons_per_atom": 0.6, "centre_eV": -6.62, "lower_mark_eV": -10.2, "upper_mark_eV": -3.7}, "O 2p": {"electrons_per_atom": 5.0, "centre_eV": -4.49, "lower_mark_eV": -8.0, "upper_mark_eV": -1.8}, "N 2p": {"electrons_per_atom": 3.4, "centre_eV": -4.67, "lower_mark_eV": -9.6, "upper_mark_eV": -1.2}, "Cl 3p": {"electrons_per_atom": 5.1, "centre_eV": -3.81, "lower_mark_eV": -7.1, "upper_mark_eV": -2.0}}, "shares_within_0.3_eV_of_the_valence_band_top_percent": {"C 2p": 58, "N 2p": 40, "the rest": 1}, "shares_within_0.3_eV_of_the_conduction_band_bottom_percent": {"C 2p": 75, "N 2p": 20, "the rest": 4}, "shares_of_the_highest_filled_state_percent": {"C 2p": 61, "N 2p": 37, "the rest": 1}, "shares_of_the_lowest_empty_state_percent": {"C 2p": 76, "N 2p": 19, "Cl 3p": 1, "the rest": 4}}, "ground_state": {"method": "r²SCAN+rVV10", "program": "our DFT code", "energy_above_hull_meV_per_atom": 275, "magnetic_order": "none"}, "notes_on_the_results": {"notes": ["What a shell has below the lowest energy that is counted, as in the 2s bands of N, O and F, is left out, so its count can be short. That limit may run through a band here, so the marks and centres of H 1s may depend on it."]}, "run_times": {"this_property": ["Our DFT code, r²SCAN+rVV10 single point with density of states (72 atoms, 36 k-points, 294-point k-mesh for the density of states): 6.8 min on 16 vCPUs (Intel Xeon)."]}}